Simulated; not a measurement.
{"formula": "Sb4Se3S3", "space_group": "Pmc2_1", "property": "point defect", "of": {"defect": "Sn on Sb's site", "site": ["Sb", "2b", 0.5, 0.4212, 0.9395]}, "method": {"name": "r²SCAN+rVV10 supercell at one k-point, searched from several starting structures in PBEsol, corrected for its size, and set against HSE06's band edges", "program": "VASP 6.6.1, with our DFT code for the band edges and the permittivity, and pydefect 0.10.1 for the correction", "known_error": "Twenty donors' levels were 0.15 eV from measured ones on average, but the seven deeper than 0.1 eV were 0.4 off and the worst 1.4; formation energies were 0.5 eV off for Schottky and Frenkel pairs, nearly all in halides, and a like calculation of neutral oxygen vacancies was 0.8 eV off."}, "notes": ["Only the nearest neighbours are listed, so longer bonds may be left out.", "The remaining notes are on the crystal's structure and ground state.", "Without spin–orbit coupling, a narrow gap in r²SCAN+rVV10 of a compound of Sb, Te, Hg or Tl can be too wide as well as too narrow."], "caution": "Some of these results are doubtful; see the notes after them.", "structure": {"cell": {"a": 3.913, "b": 11.407, "c": 11.611}, "sites": [["Sb", "2a", 0, 0.0885, 0], ["Sb", "2a", 0, 0.2937, 0.3222], ["Sb", "2b", 0.5, 0.2098, 0.6225], ["Sb", "2b", 0.5, 0.4212, 0.9395], ["Se", "2a", 0, 0.049, 0.6869], ["Se", "2a", 0, 0.3815, 0.5285], ["Se", "2b", 0.5, 0.1233, 0.4152], ["S", "2a", 0, 0.3099, 0.8472], ["S", "2b", 0.5, 0.1968, 0.0932], ["S", "2b", 0.5, 0.4454, 0.2651]], "relaxed_in": "r²SCAN+rVV10", "starting_structure": "a calculated one from the Materials Project"}, "values": {"host_band_gap_eV": 1.49, "stable_charges": [1, -1], "further_charges_may_be_stable": true, "transition_levels": [{"charges": "+1/-1", "above_valence_band_eV": 0.5, "below_conduction_band_eV": 0.99}], "formation_energy_with_fermi_level_at_valence_band_top_eV": {"+1": 0.1, "0": 0.62, "-1": 1.09}, "formation_energy_with_fermi_level_in_mid_gap_eV": 0.35, "growth_for_these_energies": {"favours_the_defect": "most", "chemical_potentials_from_elements_at_0_K_eV": {"Sn": -0.52, "Sb": -0.01}, "in_equilibrium_with": ["the phases into which the crystal would decompose, in its place", "solid Sb₂S₃ from the Materials Project", "solid Sn₂S₃ from the Materials Project"]}, "capture_of_a_carrier": {"charge_before": 0, "captures": "electron", "zero_phonon_line_eV": 1.02, "relaxation_energy_eV": 0.29, "mean_phonon_energy_meV": 26, "huang_rhys_factor": 11.0, "classical_barrier_to_nonradiative_capture_eV": 0.47, "emission_peak_if_radiative_eV": 0.74, "emission_width_at_300_K_eV": 0.3}}, "ground_state": {"method": "r²SCAN+rVV10", "program": "our DFT code", "energy_above_hull_meV_per_atom": 7, "magnetic_order": "none"}, "notes_on_the_results": {"notes": ["Charges from +1 to −1 were calculated, in a supercell of 60 atoms whose images lie 11.4 Å apart. There, at one mean-value k-point, away from Γ, VASP relaxed eleven defect structures with PBEsol, and then, with r²SCAN+rVV10, the best at each charge that the defect held. A relaxation stops, often at its first step in the second functional, once it is predicted to gain under 4 meV more in the first or 8 meV in the second, and that gain is counted. One that runs out of steps may have up to 50 meV left. The size correction (after Kumagai and Oba) uses a static permittivity of 12 to 130 by axis. Of three sites it is on the one that is lowest at a charge of −1, by 0.04 and 0.09 eV in PBEsol. Its other charges were started only there, and on another site its levels may differ. Of the four sites that Sb has, only three were calculated.", "Aligned by the mean electrostatic potential, HSE06's valence-band top lies 0.21 eV below r²SCAN+rVV10's, and its conduction-band bottom 0.15 eV above r²SCAN+rVV10's, whose gap is 1.13 eV with the supercell's settings. These values leave out spin–orbit coupling, which narrows the ground state's gap by 0.05 eV. Unless it is said below, a deep level stays put while those edges move, so its depth changes by that edge's shift.", "The level (+1/−1) takes more than one electron at once, but there the charge 0 lies 0.03 eV higher, so near that a negative U isn't shown.", "At a charge of −1, it has 4 S at 2.69 to 3.08 Å and 2 Se at 3.18 Å, where Sb had 4 S at 2.53 to 3.12 Å and 2 Se at 3.16 Å. At a charge of +1, it has 4 S at 2.49 to 3.11 Å and 2 Se at 2.84 to 2.90 Å, where Sb had 4 S at 2.53 to 3.12 Å and 2 Se at 3.16 Å.", "These energies put the crystal 7 meV per atom above its competing phases of other formulas, which is within the functional's error, so it is taken as level with them, which narrows the chemical potentials' range or fixes them.", "At a charge of 0 the defect can capture an electron from the conduction-band bottom, which frees 1.02 eV. The atoms then move, by 2.5 amu^½ Å in mass-weighted distance, and give 0.29 eV to phonons, so the emission peaks at 0.74 eV. Of that relaxation, 0.11 eV is the correction for the cell's size, mostly for the ions' polarisation beyond it. The motion and its forces are only those within the cell. By the forces that set off that motion, the phonons' mean energy is 26 meV, and so the Huang–Rhys factor is 11. That makes the band 0.20 eV wide at half its height in the cold, and 0.30 eV at 300 K. The two states' parabolas cross 0.47 eV up, which is the classical barrier to capture without light. Any error in HSE06's gap passes into these energies. This capture is at the level (0/−1), 0.47 eV above the valence-band top and 1.02 eV below the conduction-band bottom. That isn't among the levels above, since the state at a charge of 0 misses being stable by 0.03 eV where it comes nearest. In that state, with one unpaired electron, it has 4 S at 2.59 to 3.02 Å and 2 Se at 3.13 Å, where Sb had 4 S at 2.53 to 3.12 Å and 2 Se at 3.16 Å. Stiff modes rule the phonons' mean energy, so the Huang–Rhys factor is a lower bound. In our tests in GaN, this method's emission peaks were 0.15 to 0.9 eV too low.", "With the Fermi level less than 0.40 eV below the conduction-band bottom its energy is below zero, so it would form until it had pushed the Fermi level back."]}, "run_times": {"this_property": ["Our DFT code, r²SCAN single point, 2 runs (20 atoms): 11 s (20 k-points) and 1.7 min (90 k-points) on 4 vCPUs.", "Our DFT code, r²SCAN single point with band energies, 3 runs (20 atoms): from 8 s (48 k-points, bands at 4 k-points) to 37 s (20 k-points, bands at 60 k-points) on 16 vCPUs, summing to 73 s.", "Our DFT code, r²SCAN single point with band energies (20 atoms, 20 k-points, bands at 13 k-points): 23 s on 4 vCPUs (AMD EPYC 9R45).", "Our DFT code, HSE06 single point with band energies (20 atoms, 32 k-points, bands at 2 k-points): 2.9 min on 32 vCPUs (AMD EPYC).", "Our DFT code, r²SCAN DFPT Γ-point phonons, permittivity and Born charges with their ground state (20 atoms, 40 k-points, 160-point k-mesh for the density and further k-points of its own for the field's response): 13 s on one H100 GPU.", "Our DFT code, r²SCAN DFPT Γ-point phonons with their ground state (20 atoms, 162 k-points): 4.8 min on 16 vCPUs (AMD EPYC).", "pydefect, finite-size charge corrections, 12 runs: 1 to 3 s each on 4 vCPUs, summing to 28 s.", "Its runs, timed or not, include those on the perfect crystal, and any on an element, but not those behind its hull of competing phases."]}}